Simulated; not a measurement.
{"formula": "Rh3Pt7", "space_group": "C2/m", "property": "orbital make-up of the electronic states", "method": {"name": "r²SCAN, with Löwdin's projections of the states", "program": "our DFT code", "known_error": "In our tests on 61 crystals, our DFT code and VASP agreed within 0.05 eV on a centre and 1 point on a share nine times in ten, but another choice of orbitals often changes a share by 10 to 60% of itself, and typically moves a centre by 0.1 eV, or by 0.3 for an early metal's d and 0.7 for a metal's p."}, "notes": ["Our DFT code projects the states on free atoms' orbitals, made orthogonal by Löwdin's method, and our own script averages over energy, so counts and shares are approximate.", "A shell's centre is the mean energy of the middle 80% of its filled states, over all its element's atoms, and its marks are the means around their 10% and 90% points. Its count includes its share of the bonds, so a formally empty shell has one too.", "Energies are from the Fermi level, and states are counted down to −12 eV. A shell may have gaps between its marks, so its centre is a mean and needn't be a level. Weight in a distant band can pull a mark far out, and the centre too.", "Densities of states are of both spins, and are converged to about 5%, except beside narrow peaks and in dips. Those at the Fermi level are averaged over about 0.1 eV, so beside a steep edge they take in its tail.", "The rest of the states lies in shells that aren't named, such as most elements' outer s, or in no orbital, as between the atoms. Most metals' empty p shells aren't projected on, so their neighbours' counts and shares take in part of that weight.", "These states are calculated without spin–orbit coupling, which would split Pt 5d.", "The remaining notes are on the crystal's structure and ground state.", "The magnetic orders were compared without spin–orbit coupling, which is strong on Rh, and can change which is lowest.", "r²SCAN can give a metal moments that are too large, or that the real one lacks, and can choose the wrong order."], "values": {"filled_shells": {"Rh 4d": {"electrons_per_atom": 8.2, "centre_eV": -2.71, "lower_mark_eV": -5.7, "upper_mark_eV": -0.4}, "Pt 5d": {"electrons_per_atom": 8.9, "centre_eV": -3.61, "lower_mark_eV": -6.1, "upper_mark_eV": -0.8}}, "states_at_the_fermi_level_per_eV_per_atom": 1.34, "mean_states_per_eV_per_atom_in_ranges_from_the_fermi_level": {"−1.5 to 0 eV": 1.28, "−0.3 to 0 eV": 1.54, "0 to 0.3 eV": 1.19, "0 to 1.5 eV": 0.72}, "shares_at_the_fermi_level_percent": {"Pt 5d": 57, "Rh 4d": 39, "the rest": 4}, "states_at_the_fermi_level_per_eV_per_atom_of_its_element": {"Rh 4d": 1.73, "Pt 5d": 1.1}}, "structure": {"cell": {"a": 14.11, "b": 3.898, "c": 5.53, "beta": 101.17}, "sites": [["Rh", "2a", 0, 0, 0], ["Rh", "4i", 0.2022, 0, 0.5992], ["Pt", "2c", 0, 0, 0.5], ["Pt", "4i", 0.1997, 0, 0.1007], ["Pt", "4i", 0.3986, 0, 0.6989], ["Pt", "4i", 0.4007, 0, 0.2009]], "relaxed_in": "r²SCAN", "starting_structure": "a calculated one from the Alexandria database"}, "ground_state": {"method": "r²SCAN", "program": "our DFT code", "energy_above_hull_meV_per_atom": 8, "magnetic_order": "ferromagnetic"}, "notes_on_the_results": {"notes": ["Within 1.5 eV of the Fermi level the density of states, per eV and atom and averaged over about 0.1 eV, is highest (1.59) at −0.20 eV. Within 1.5 eV of the Fermi level it is lowest (0.26) at the upper end of that range."]}, "run_times": {"this_property": ["Our DFT code, r²SCAN single point with density of states (10 atoms, 700 k-points, 3,888-point k-mesh for the density of states, spin-polarised): 5.9 min on 16 vCPUs (Intel Xeon)."]}}